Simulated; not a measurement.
{"formula": "VMn4Al3", "space_group": "P4/mmm", "property": "magnetic moments under pressure", "method": {"name": "r²SCAN, from cells of slightly less and more volume with the shape and atoms relaxed, at 0 K", "program": "dft", "known_error": "In our tests of r²SCAN on three strongly magnetic metals, the net moment's fall with pressure was within 12% of the measured one in two of them, but three times too small in YFe₂, and in 29 crystals whose d ln m/d ln V was 1 or more, another meta-GGA found no magnetic order in half, and typically differed by a factor of two in the rest."}, "notes": ["r²SCAN can give V, Cr or Mn moments that are too large, or that the real metal lacks, and may then make it far too soft. In one test, on ten metals in which a third or more of the atoms were of those elements and had at least 1 μB, three bulk moduli were 24 to 43% below the measured ones, and the rest within 18%.", "The remaining notes are on the crystal's structure and ground state.", "r²SCAN can give a metal moments that are too large, or that the real one lacks, and can choose the wrong order.", "r²SCAN's large moments on Mn made several metals' volumes over 5% too large in our tests."], "structure": {"cell": {"a": 3.082, "c": 11.82}, "sites": [["V", "1a", 0, 0, 0], ["Mn", "2h", 0.5, 0.5, 0.12], ["Mn", "2h", 0.5, 0.5, 0.3745], ["Al", "1b", 0, 0, 0.5], ["Al", "2g", 0, 0, 0.2474]], "relaxed_in": "r²SCAN", "starting_structure": "a calculated one from the Alexandria database"}, "values": {"log_moment_slope_with_log_volume": 1.02, "hydrostatic_bulk_modulus_GPa": 91.7}, "ground_state": {"method": "r²SCAN", "program": "dft", "energy_above_hull_meV_per_atom": 50, "magnetic_order": "ferrimagnetic"}, "notes_on_the_results": {"notes": ["With 2% less and more volume (steps of 0.02 in ln V), and the shape and atoms relaxed, in the same magnetic order, the pressure changes by +1.83 and −1.84 GPa, which is a bulk modulus of 91.7 GPa. Each 1% of volume changes a by 0.35% and c by 0.31%.", "The integral of the spin density's size, which is 2.09 μB per atom, changes by −2.19% when squeezed and by +1.91% when stretched, so d ln m/d ln V is 1.02. The net moment changes by −0.232 and +0.174 μB per formula unit."]}, "run_times": {"this_property": ["r²SCAN relaxation in a fixed cell, 7 runs (8 atoms, 768 k-points, spin-polarised): from 8 s to 24 s (both of those: 3 steps) on 16 vCPUs, summing to 2.0 min."]}}